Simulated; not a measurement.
{"formula": "Y2Ir", "space_group": "Pnma", "property": "orbital make-up of the electronic states", "method": {"name": "r²SCAN, with Löwdin's projections of the states", "program": "our DFT code", "known_error": "In our tests on 61 crystals, our DFT code and VASP agreed within 0.05 eV on a centre and 1 point on a share nine times in ten, but another choice of orbitals often changes a share by 10 to 60% of itself, and typically moves a centre by 0.1 eV, or by 0.3 for an early metal's d and 0.7 for a metal's p."}, "notes": ["Our DFT code projects the states on free atoms' orbitals, made orthogonal by Löwdin's method, and our own script averages over energy, so counts and shares are approximate.", "A shell's centre is the mean energy of the middle 80% of its filled states, over all its element's atoms, and its marks are the means around their 10% and 90% points. Its count includes its share of the bonds, so a formally empty shell has one too.", "Energies are from the Fermi level, and states are counted down to −12 eV, or −17 for Y 4d. A shell may have gaps between its marks, so its centre is a mean and needn't be a level. Weight in a distant band can pull a mark far out, and the centre too.", "Densities of states are of both spins, and are converged to about 5%, except beside narrow peaks and in dips. Those at the Fermi level are averaged over about 0.1 eV, so beside a steep edge they take in its tail.", "The rest of the states lies in shells that aren't named, such as most elements' outer s, or in no orbital, as between the atoms. Most metals' empty p shells aren't projected on, so their neighbours' counts and shares take in part of that weight.", "The d shell of Y is wide enough to take in part of the neighbours' states, so its weight in the filled states and at the Fermi level can be too high.", "These states are calculated without spin–orbit coupling, which would split Ir 5d."], "structure": {"cell": {"a": 7.232, "b": 4.606, "c": 8.818}, "sites": [["Y", "4c", 0.006, 0.25, 0.1608], ["Y", "4c", 0.1411, 0.25, 0.5823], ["Ir", "4c", 0.243, 0.25, 0.9095]], "relaxed_in": "r²SCAN", "starting_structure": "a calculated one from the Open Quantum Materials Database"}, "values": {"filled_shells": {"Y 4d": {"electrons_per_atom": 2.0, "centre_eV": -2.05, "lower_mark_eV": -3.6, "upper_mark_eV": -0.2}, "Ir 5d": {"electrons_per_atom": 8.1, "centre_eV": -2.55, "lower_mark_eV": -3.1, "upper_mark_eV": -1.9}}, "states_at_the_fermi_level_per_eV_per_atom": 1.0, "mean_states_per_eV_per_atom_in_ranges_from_the_fermi_level": {"−1.5 to 0 eV": 0.6, "−0.3 to 0 eV": 0.95, "0 to 0.3 eV": 0.9, "0 to 1.5 eV": 0.7}, "shares_at_the_fermi_level_percent": {"Y 4d": 74, "Ir 5d": 8, "the rest": 18}, "states_at_the_fermi_level_per_eV_per_atom_of_its_element": {"Y 4d": 1.11, "Ir 5d": 0.24}}, "ground_state": {"method": "r²SCAN", "program": "our DFT code", "energy_above_hull_meV_per_atom": 27, "magnetic_order": "none"}, "notes_on_the_results": {"notes": ["Within 1.5 eV of the Fermi level the density of states, per eV and atom and averaged over about 0.1 eV, is highest (1.03) at +0.05 eV. It stays above half of that from −0.38 to +1.08 eV. Within 1.5 eV of the Fermi level it is lowest (0.27) at +1.30 eV."]}, "run_times": {"this_property": ["Our DFT code, r²SCAN single point with density of states (12 atoms, 160 k-points, 1,008-point k-mesh for the density of states): 32 s on 16 vCPUs (AMD EPYC)."]}}